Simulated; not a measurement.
{"step": "SiFCH3* → CH3* + SiF*", "face": "hexagonal MoSi₂(10-11)", "about": "Part of a network of reactions for the thermal atomic layer deposition of MoSi2 on itself. The slab was cut from the crystal at rev-vdW-DF2's lattice (a = 4.612, c = 6.600 Å), and is 6.8 Å thick, with its lowest 45% of atoms held and Si outermost. In rev-vdW-DF2 it had the lowest surface energy, by only 0.7%, of 24 endings of 6 low-index faces that aren't polar, each in its smallest cell, at chemical potentials midway between those of the film's equilibria with its two neighbouring solids. In rev-vdW-DF2's tests of this slab with Cl, CO and an adatom, a finer k-mesh than the energies' moved an energy of adsorption by up to 0.02 eV (1.5%), a wider cell (where the site was the same) by 0.02 eV (1.3%), and more held layers by 0.03 eV (2.0%), where the percentages are of those energies' mean size. The solid MoSi2 of a cycle's reactions is the usual form, against which this one's static energy is +0.028 eV an atom in rev-vdW-DF2. The film is taken to be this form of the crystal, though it may grow in another, or be amorphous.", "method": "Plane-wave PAW DFT in our DFT code. rev-vdW-DF2 made the structures and vibrations, from starts that learned potentials proposed, and r²SCAN+rVV10, optB88-vdW and RPBE are single points on those structures. optB88-vdW is close kin to rev-vdW-DF2, so their agreement shows little, and RPBE has no dispersion, so it binds large fragments too weakly. A star marks what is adsorbed. Each fragment is alone in its cell on a clean face, where a film that grows is crowded and rough. Energies are electronic, with no zero-point energy unless they say so. The slab is Mo18Si42, with its lowest 27 atoms held, in a cell of 1.07 nm² by 22.5 Å, with a dipole correction. Its k-mesh is 2×2 shifted for structures and 3×3 for energies, which are extrapolated from a Gaussian smearing of 0.2 eV. Each energy had a search for lower electronic states. rev-vdW-DF2's also tested for a magnet, and the other methods have spin only where it found one. Wavenumbers are with the slab held still, so by the reduced mass the stretch of a bond to one of its atoms is too low, by up to about half where that atom is much the lighter. Reactants and products are each at their lowest found, and apart, from runs that aren't among those timed here. Atoms count as bonded within 1.22 times the sum of their covalent radii plus 0.1 Å, and hollows of different stacking aren't told apart.", "search": "The learned potential PET-MAD began 18 scans and 40 guesses with the bonds half made, and refined the lowest, which it also tried at 24 other places. Another learned potential climbed from 32 copies of the lowest tops. DFT tried 3 of the lowest paths, and a lower one may exist. Moves between sites and conformers are taken to be faster than the step. One calculator jumped between all these structures, which is the likely cause of any warning on its trajectory's energy.", "known_errors": ["Against 15 barriers of small molecules on Ru, Rh, Ir and NiAl, derived from measurements (three are those of functionals that match molecular beams, one of them RPBE), the mean absolute error was 0.41 eV (46% of the mean size) in rev-vdW-DF2, 0.50 (55%) in r²SCAN+rVV10, 0.35 (39%) in optB88-vdW and 0.16 (18%) in RPBE. On average rev-vdW-DF2 put the 7 from the gas 0.56 eV (77%) too low, the 5 splittings on the surface 0.29 eV (31%) too low and the 3 recombinations 0.28 eV (22%) too high. In rev-vdW-DF2, 29 differences between them of over 0.2 eV (0.87 on average) were 58% off, and 86% had the right sign. So rev-vdW-DF2 missed our pass mark (0.2 eV and 25%, with differences under 50% off and 85% right in sign). RPBE met it. Trends between faces are barely tested. No measured case had a halogen, a precursor or a large ligand, or was on Mo or a silicide.", "A random 162 steps were searched again on PET-MAD alone, about three times as hard and from another seed. In rev-vdW-DF2 its top was over 0.1 eV lower (about 14% of a typical barrier) in 24, and that much higher in 11. Only 10 of the lower ones were converged saddles that lead to the products, and those were at most 0.5 eV lower.", "As a test of the program alone, VASP made r²SCAN+rVV10 single points on the same structures for 1099 steps of smaller fragments without spin. Its barriers differed from our DFT code's by a mean 0.004 eV (0.6% of their mean size), and by at most 0.03."], "outcome": "The top is a saddle that was converged on DFT's forces, with a negative curvature along its mode. DFT relaxations from its two sides gave the structures before and after it. Those could stop at 0.05 eV/Å, so either may be a shelf and no true minimum.", "top_above_the_reactants_eV": {"rev-vdW-DF2": 1.11, "r²SCAN+rVV10": 1.11, "optB88-vdW": 1.18, "RPBE": 1.2, "range": "0.09 eV, 8% of their mean size (0.07 eV without RPBE)"}, "reaction_energy_eV": {"rev-vdW-DF2": -0.11, "r²SCAN+rVV10": -0.19, "optB88-vdW": 0.0, "RPBE": -0.12, "range": "0.19 eV, 181% of their mean size (0.19 eV without RPBE)", "signs": "too near zero to tell"}, "rates": {"about": "By transition-state theory, at kT/h over the highest in free energy of the top and the two sides, with no tunnelling, diffusion or count of equivalent paths. Where two fragments meet, a constant is per site, and is to be multiplied by both coverages. The adsorbate's atoms vibrate harmonically on a rigid slab, with imaginary modes and those under 50 cm⁻¹ raised to that, which understates the entropy of what is loosely bound.", "°C": [200, 300, 400], "forward": {"rev-vdW-DF2_zero_point_change_to_the_top_eV": -0.04, "rev-vdW-DF2_prefactor_over_the_top_at_300_°C_per_s": "1.6e+12", "log10_rate_constant_per_s": {"rev-vdW-DF2": [0.8, 2.8, 4.2], "r²SCAN+rVV10": [0.7, 2.8, 4.2], "optB88-vdW": [0.1, 2.2, 3.7], "RPBE": [-0.2, 2.0, 3.5], "range": [1.0, 0.8, 0.7], "range_without_RPBE": [0.7, 0.6, 0.5]}}, "backward": {"rev-vdW-DF2_zero_point_change_to_the_top_eV": -0.03, "rev-vdW-DF2_prefactor_over_the_top_at_300_°C_per_s": "2.0e+12", "log10_rate_constant_per_s": {"rev-vdW-DF2": [-0.4, 1.8, 3.4], "r²SCAN+rVV10": [-1.3, 1.1, 2.8], "optB88-vdW": [0.0, 2.2, 3.7], "RPBE": [-1.5, 0.9, 2.6], "range": [1.5, 1.3, 1.1], "range_without_RPBE": [1.3, 1.1, 0.9]}}}, "in_rev-vdW-DF2": {"apart": {"SiFCH3*": "Si to 1 Mo and 1 Si", "CH3*": "C to 1 Si", "SiF*": "Si to 2 Mo and 3 Si"}, "along_the_path": {"before": {"eV_against_the_top_on_the_structures_mesh": -1.12, "parting_C1–Si5_Å": 1.87, "bonded": "Si to 1 Mo and 1 Si"}, "top": {"eV_against_the_top_on_the_structures_mesh": 0.0, "parting_C1–Si5_Å": 2.18, "bonded": "C to 1 Si; Si to 1 Mo and 2 Si"}, "after": {"eV_against_the_top_on_the_structures_mesh": -0.87, "parting_C1–Si5_Å": 3.88, "bonded": "C to 1 Si; Si to 1 Mo and 3 Si"}}, "at_the_top": {"bonds_to_the_slab_Å": {"C1–Si(s)": [2.16], "Si5–Si(s)": [2.37, 2.54], "Si5–Mo(s)": [2.4]}, "own_bonds_Å": {"C1–H2": 1.11, "C1–H3": 1.11, "C1–H4": 1.1, "C1–Si5": 2.18, "Si5–F6": 1.62}, "bader_charge_e": -0.31, "bader_charges_e": {"C1": -0.79, "H2": 0.07, "H3": 0.07, "H4": 0.06, "Si5": 1.14, "F6": -0.86}, "work_function_eV": {"clean": 5.07, "with_it": 4.78}, "d_band_centre_of_the_bonded_atoms_when_clean_eV": -0.1, "largest_move_of_a_slab_atom_Å": 0.6, "wavenumbers_cm-1": "199i 88 117 123 221 225 299 321 370 607 699 831 1207 1350 1372 2856 2917 3030", "structure_Å": "C1 0.00 0.00 1.56; H2 0.79 -0.78 1.51; H3 -0.52 -0.28 2.49; H4 0.52 0.96 1.66; Si5 -2.02 0.60 0.99; F6 -2.65 0.43 2.47; Si(s) -0.33 -0.59 -0.50; Mo(s) -2.74 0.04 -1.23; Si(s) -1.52 2.78 0.20"}}, "run_times": ["a search for a fragment's poses with the learned potential PET-MAD (66 atoms): 564 s on 16 vCPUs (Intel Xeon).", "a search for a step's saddles with the learned potential PET-MAD (66 atoms): 1,772 s on 16 vCPUs (Intel Xeon).", "rev-vdW-DF2 search for a saddle and its ends in our DFT code, with the learned potential PET-MAD choosing the steps (66 atoms): 717 s on 16 vCPUs (AMD EPYC).", "rev-vdW-DF2 relaxation of a slab in our DFT code (60 atoms): 35 s on 16 vCPUs (Intel Xeon).", "rev-vdW-DF2 single point on a slab in our DFT code, with a search for lower electronic states, 3 runs (60 to 66 atoms): 17 to 491 s each on 16 vCPUs (AMD EPYC, Intel Xeon).", "r²SCAN+rVV10 single point on a slab in our DFT code, with a search for lower electronic states, 2 runs (60 to 66 atoms): 61 to 223 s each on 16 vCPUs (AMD EPYC, Intel Xeon).", "optB88-vdW single point on a slab in our DFT code, with a search for lower electronic states, 2 runs (60 to 66 atoms): 101 to 105 s each on 16 vCPUs (Intel Xeon).", "RPBE single point on a slab in our DFT code, with a search for lower electronic states, 2 runs (60 to 66 atoms): 20 to 34 s each on 16 vCPUs (AMD EPYC, Intel Xeon).", "searches for saddles and their ends with a learned potential, and not DFT (66 atoms): 28 s on one shared H100.", "rev-vdW-DF2 force constants of an adsorbate by finite differences in our DFT code (66 atoms): 688 s on 16 vCPUs (Intel Xeon)."]}